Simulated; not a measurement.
{"formula": "Ca5Ni4", "space_group": "C2/m", "property": "optical response and colour of a metal", "method": {"name": "r²SCAN", "program": "dft", "known_error": "In our tests on 21 metals, its reflectance near 633 nm missed the measured one by 4 percentage points in the median, but by 19 to 28 in copper, TiN and AuAl₂, and in an earlier test by 38 in VN."}, "notes": ["The spectrum is that of independent particles, without local fields or spin–orbit coupling. The free electrons' damping isn't calculated, but taken as 0.1 eV. The transitions between bands are smeared by 0.1 eV, and their lifetimes, which would smooth peaks and dips, are left out.", "A reflectance is a flat surface's at normal incidence, and the colour is that of its mirror reflection in daylight. They and ε are means over polarisations. The film is free-standing and has that mean ε, and the sunlight is AM1.5G. The sphere is far smaller than the wavelength, and a value for a range is a mean over photon energy. The dip is the lowest clear local minimum from 390 to 750 nm, and its place is only rough.", "The lowest plasmon is taken as the first energy at which ε₁ rises through zero with an ε₂ under 2, or under 5 if that zero is sharp. The strongest peak of energy loss can lie far higher."], "values": {"unscreened_plasma_energy_of_free_electrons_eV": 2.82, "least_unscreened_plasma_energy_over_polarisations_eV": 2.48, "polarisation_of_plasmon_and_onset": "in the direction in which the crystal conducts best", "lowest_plasmon_eV": 7.46, "interband_onset_eV": null, "reflectance_percent": {"450 nm": 52, "550 nm": 50, "633 nm": 52, "650 nm": 52}, "permittivity_at_633_nm": {"ε1": -1.9, "ε2": 15}, "dip_in_reflectance": {"wavelength_nm": 540, "reflectance_percent": 50}, "interband_ε2": {"0.5 eV": 47, "0.75 eV": 30, "1 eV": 25, "1.25 eV": 22, "1.5 eV": 18, "2 eV": 15, "3 eV": 9.4, "5 eV": 2.5}, "plasmonic_quality_−ε1/ε2_at_633_nm": 0.12, "colour_CIELAB": {"L*": 77, "a*": 1, "b*": -1, "C*": 2}, "sunlight_absorbed_by_an_opaque_piece_percent": 44, "daylight_through_a_10_nm_film_percent": 31, "width_of_hyperbolic_range_eV": 0.0, "absorption_of_a_small_sphere_in_water_um2_per_um3": {"400 to 700 nm": 21, "700 to 1350 nm": 6.9}, "mean_interband_ε2_from_800_to_2500_nm": 27}, "structure": {"cell": {"a": 10.719, "b": 4.222, "c": 9.728, "beta": 110.44}, "sites": [["Ca", "2a", 0, 0, 0], ["Ca", "4i", 0.1092, 0, 0.398], ["Ca", "4i", 0.2359, 0, 0.8203], ["Ni", "4i", 0.4186, 0, 0.387], ["Ni", "4i", 0.4534, 0, 0.1702]], "relaxed_in": "r²SCAN", "starting_structure": "a calculated one from the Alexandria database"}, "ground_state": {"method": "r²SCAN", "program": "dft", "energy_above_hull_meV_per_atom": 76, "magnetic_order": "none"}, "notes_on_the_results": {"notes": ["The free electrons' plasma energy is 2.82 eV (3.3 along c, 2.7 perpendicular to the bc plane and 2.5 along b). The plasmon is given for light polarised in the direction in which the crystal conducts best. With the transitions between bands, the lowest plasmon lies at 7.46 eV, where that polarisation's ε₁ rises through zero and ε₂, with the free electrons' part, is 1.4.", "For light polarised in the direction in which the crystal conducts best, the ε₂ of the transitions between bands is already over 1 at 0.3 eV, the lowest energy that is looked at, so no onset is given. A clear window, in which it stays under 1 just above the plasmon, is looked for only where the plasmon lies under 5 eV.", "At 633 nm, depending on the polarisation, the reflectance runs from 47 to 57%, a contrast of 9 points by the unrounded values.", "Between 0.5 and 5 eV, a small sphere of it in water absorbs with its most prominent peak at 4.64 eV, where its cross-section for each volume is 157 μm² per μm³ and ε is −2.3 + 1.9i for the polarisation that absorbs most. The sphere's plasmon needs ε₁ near −3.5 and a small ε₂.", "From 0.76 eV to 1.95 eV, ε₁ is negative for one polarisation and positive for another, and that is the widest of several such stretches. But to count as hyperbolic it has to be larger in size than ε₂ in both, and no such range is 0.05 eV wide. Within that stretch it comes nearest at 0.96 eV, where ε is −14 + 32i along c and 5.3 + 23i perpendicular to the bc plane."]}, "run_times": {"this_property": ["r²SCAN single point with independent-particle optics (9 atoms, 288 k-points, 144-point k-mesh for the optics, 166 bands, k·p interpolation between the k-points): 2.3 min on 4 vCPUs (AMD EPYC)."]}}